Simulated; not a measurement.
{"formula": "Sb5O7I", "space_group": "P2_1/c", "property": "the gap in a hybrid that is tuned to an exact condition in this crystal", "method": {"name": "an optimally tuned hybrid, starting from the crystal as relaxed in r²SCAN+rVV10", "program": "Our DFT code; Quantum ESPRESSO 7.5 and the patched development version 8.0dev_s227 for the tuning; Wannier90 4.0.3", "run_in": "an optimally tuned hybrid with spin–orbit coupling", "in_general": "It is a PBE-based variant of Wing et al.'s hybrid (arXiv:2012.03278). Exact exchange has a share 1/ε∞ at long range. At short range it is tuned until removing an electron from a valence Wannier function costs its level's depth. Elements beyond Ni bring spin–orbit coupling. On 16 simple solids' measured cells, ours missed measured gaps by 0.13 eV on average, 0.4 at worst, allowing for omitted zero-point motion. Quantum ESPRESSO gives the energies, Wannier90 the function, pydefect the images' term and our DFT code the bands. Our own scripts find the share and the function's level and spread, and take spin–orbit coupling and off-mesh edges from a simpler hybrid.", "caveats": ["With r²SCAN's permittivity in place of a hybrid's, this version's gaps lay 0.1 eV under the published method's on average in 16 solids, and 0.3 eV under at most."]}, "notes": ["The crystal as relaxed in r²SCAN+rVV10 was calculated, with no atom moved, in a hybrid based on PBE whose share of exact exchange changes smoothly with the distance between electrons, from one value to another, and is half-way at 1.3 Å. That distance, set by a range parameter of 0.2 per bohr, is held fixed. Quantum ESPRESSO and Wannier90 tuned the share, and our DFT code gave the bands."], "values": {"band_gap_by_the_optimally_tuned_hybrid_in_eV": 4.25, "excess_of_the_least_direct_gap_over_the_band_gap_by_the_optimally_tuned_hybrid_in_eV": 0, "tuned_share_of_exact_exchange_at_short_range_in_%": 42, "spread_of_the_Wannier_function_that_it's_tuned_on_in_Å²": 2.72}, "structure": {"cell": {"a": 6.77, "b": 12.652, "c": 13.475, "beta": 121.19}, "sites": [["Sb", "4e", 0.0424, 0.2363, 0.0963], ["Sb", "4e", 0.3268, 0.241, 0.4332], ["Sb", "4e", 0.3263, 0.5506, 0.0814], ["Sb", "4e", 0.3308, 0.548, 0.5721], ["Sb", "4e", 0.3441, 0.7438, 0.2581], ["O", "4e", 0.0189, 0.6116, 0.5025], ["O", "4e", 0.102, 0.6709, 0.0418], ["O", "4e", 0.3383, 0.2479, 0.5869], ["O", "4e", 0.3964, 0.6681, 0.4948], ["O", "4e", 0.4578, 0.633, 0.7147], ["O", "4e", 0.4754, 0.6164, 0.004], ["O", "4e", 0.4804, 0.1383, 0.2766], ["I", "4e", 0.0318, 0.0051, 0.7446]], "relaxed_in": "r²SCAN+rVV10", "starting_structure": "a measured one from the Crystallography Open Database"}, "notes_on_the_results": {"notes": ["At long range the share is 19.9%, the inverse of the electronic permittivity, which by perturbation theory in r²SCAN is 5.03, the mean of the principal values 4.93, 4.94 and 5.20.", "The share at short range was tuned on a Wannier function of the topmost isolated valence bands (25 per formula unit). Of the functions nearest to I, which make up 79% of the levels near the valence top, it had the highest mean level in a first trial. Its centre is at I, and its spread is 2.72 Å².", "In exact theory, taking an electron out of the highest filled level costs just that level's depth. A solid's bands are too spread out to show whether a hybrid obeys this, so it is asked of the function. In a cell of 104 atoms, with 0.32 eV added for the hole's periodic images, taking the electron out cost 0.22 eV more than the depth at a share of 28%, and 0.03 eV more than the depth at a share of 40%. A straight line through those gives the tuned share, 42.0%. An error of a tenth in the images' term would move that by 2.0 points.", "Band gap in the tuned hybrid, with spin–orbit coupling: 4.25 eV, direct, at Γ. Without the coupling the band gap is 4.46 eV. The change that the coupling makes was found on a coarser k-mesh."]}, "run_times": {"this_calculation": ["Our DFT code, r²SCAN DFPT permittivity and Born charges with their ground state (52 atoms, 16 k-points, further k-points of its own for the field's response): 85 s on 16 vCPUs (AMD EPYC).", "pydefect, image-charge correction: 2 s on 4 vCPUs (AMD EPYC).", "Our DFT code, PBE-based global hybrid single point with band energies, 2 runs (52 atoms, bands at 7 k-points): 6.9 min (4 k-points) and 8.6 min (6 k-points) on 32 vCPUs (AMD EPYC).", "Our DFT code, range-separated hybrid single point, 2 runs (52 atoms): 2.0 min (4 k-points) and 3.6 min (6 k-points) on 32 vCPUs (AMD EPYC).", "Our DFT code, r²SCAN+SOC single point with band energies (52 atoms, 12 k-points, with a search for the band edges over many further k-points): 81 s on 16 vCPUs (AMD EPYC).", "Our DFT code, PBE-based global hybrid+SOC single point with band energies (52 atoms, 4 k-points, bands at 2 k-points): 42 min on 32 vCPUs (Intel Xeon)."]}}